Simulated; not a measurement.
{"formula": "FeGa2Se3S", "space_group": "P1", "property": "Bader charges", "method": {"name": "r²SCAN, with Bader's analysis of the density", "program": "our DFT code", "known_error": "In our tests on over 100 crystals, our DFT code's and VASP's mean charges of an element differed by 0.01 e in the median, and by about 0.3 e at most, in perchlorates, where our DFT code's match a calculation with all the electrons."}, "notes": ["A Bader charge is not an oxidation state: in a salt it's usually smaller, and in an alloy it also counts how the atoms share the space.", "Our own script averages the atoms' charges, and gives any maximum of the density on a bond between two like atoms of a non-metal or metalloid to those atoms.", "The remaining notes are on the crystal's structure and ground state.", "r²SCAN can choose the wrong magnetic order, or give one to a crystal that really has none."], "caution": "The crystal's structure or ground state is in some doubt; see the notes after the results.", "structure": {"cell": {"a": 5.538, "b": 5.618, "c": 6.6, "alpha": 64.73, "beta": 65.36, "gamma": 89.3}, "sites": [["Fe", "1a", 0, 0, 0], ["Ga", "1a", 0.2419, 0.757, 0.5115], ["Ga", "1a", 0.4837, 0.5083, 0.0074], ["Se", "1a", 0.0977, 0.1363, 0.2717], ["Se", "1a", 0.6162, 0.61, 0.2717], ["Se", "1a", 0.8612, 0.3838, 0.7437], ["S", "1a", 0.3631, 0.8702, 0.7578]], "relaxed_in": "r²SCAN", "starting_structure": "a calculated one from the Open Quantum Materials Database"}, "values": {"mean_charges_e": {"Fe": 1.0, "Ga": 1.13, "Se": -0.77, "S": -0.93}, "mean_basin_volumes_Å3": {"Fe": 14.5, "Ga": 14.1, "Se": 31.4, "S": 28.4}}, "ground_state": {"method": "r²SCAN", "program": "our DFT code", "energy_above_hull_meV_per_atom": 20, "magnetic_order": "antiferromagnetic"}, "notes_on_the_results": {"notes": ["The remaining notes are on the crystal's structure and ground state.", "Without a U, the gap in r²SCAN of a compound with moments on an open d shell can be several times too narrow."]}, "run_times": {"this_property": ["Our DFT code, r²SCAN single point with Bader charges (14 atoms, 140 k-points, spin-polarised): 2.5 min on 16 vCPUs (AMD EPYC)."]}}